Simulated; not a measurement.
{"formula": "Na2P2S6", "space_group": "P2_1/m", "property": "Seebeck coefficient against doping and temperature", "of": {"carriers": "electrons"}, "method": {"name": "Boltzmann equation at a constant relaxation time, on r²SCAN's bands with spin–orbit coupling", "program": "The DFT code and BoltzTraP2 26.3.1", "known_error": "In our only tests with gaps over 1 eV in r²SCAN, on three oxides and TiCoSb, whose gaps reach 2.2 eV, it fell short of all 14 measured coefficients, typically by a third. Our checks add no k-points between the lines that a note describes, so a value can occasionally be off by several times what they show, above all where many bands cross near an edge, as in a supercell."}, "notes": ["Each mass is that of one parabolic band with as many electrons and the same conductivity or Seebeck coefficient.", "The values without an axis are for grains of all orientations side by side. In so low a symmetry the axes are the conductivity's principal ones, which are found anew at each doping and temperature.", "While one sign of carrier conducts, the coefficient depends on how the relaxation time changes with energy, and not on its length. The second set of values has scattering in proportion to the density of states, which in doped crystals missed measurements by more, nearly always falling short, and sometimes had the wrong sign.", "The highest power factor is sought among the dopings of 10¹⁷ to 10²¹ per cm³ that give the coefficient the carriers' own sign, and leave the Fermi level within 0.5 eV of the gap.", "Doping only moves the Fermi level in the static crystal's bands, which is crude at 10²¹ per cm³. Phonon drag and polarons are left out, and whether the crystal can be so doped or so heated isn't calculated.", "The remaining notes are on the crystal's structure and ground state.", "The gap in r²SCAN is typically 20 to 30% too narrow, by our tests."], "values": {"net_doping_per_cm3": [1e+18, 1e+19, 1e+20, 1e+21], "seebeck_coefficient_microvolt_per_K": {"300 K": [-653, -455, -259, -82], "600 K": [-721, -522, -324, -132], "900 K": [-752, -553, -355, -156]}, "seebeck_coefficient_with_scattering_by_density_of_states_microvolt_per_K": {"300 K": [-612, -415, -220, -59], "600 K": [-696, -498, -301, -121], "900 K": [-739, -541, -343, -153]}, "seebeck_coefficient_by_axis_microvolt_per_K": {"best conducting": {"300 K": [-652, -454, -259, -84], "600 K": [-719, -521, -323, -129], "900 K": [-746, -547, -348, -147]}, "second": {"300 K": [-651, -452, -256, -74], "600 K": [-719, -521, -323, -133], "900 K": [-757, -558, -360, -166]}, "third": {"300 K": [-692, -494, -299, -118], "600 K": [-749, -550, -351, -147], "900 K": [-765, -566, -367, null]}}, "conductivity_over_relaxation_time_1e18_per_ohm_m_s": {"300 K": [0.011, 0.11, 1.1, 8.5], "600 K": [0.0084, 0.084, 0.82, 7.0], "900 K": [0.0069, 0.069, 0.68, 6.0]}, "conductivity_over_relaxation_time_by_axis_1e18_per_ohm_m_s": {"best conducting": {"300 K": [0.017, 0.17, 1.6, 13], "600 K": [0.013, 0.13, 1.3, 11], "900 K": [0.01, 0.1, 1.0, 8.9]}, "second": {"300 K": [0.015, 0.15, 1.5, 11], "600 K": [0.011, 0.11, 1.1, 9.1], "900 K": [0.0092, 0.092, 0.91, 8.1]}, "third": {"300 K": [0.0012, 0.012, 0.13, 1.4], "600 K": [0.0013, 0.013, 0.13, 1.3], "900 K": [0.0012, 0.012, 0.12, null]}}, "fermi_level_above_the_conduction_band_bottom_eV": {"300 K": [-0.14, -0.08, -0.01, 0.08], "600 K": [-0.33, -0.21, -0.09, 0.06], "900 K": [-0.54, -0.36, -0.18, 0.03]}, "conductivity_mass_in_electron_masses": {"300 K": [2.6, 2.6, 2.6, 3.3], "600 K": [3.4, 3.4, 3.4, 4.0], "900 K": [4.1, 4.1, 4.1, 4.7]}, "seebeck_mass_in_electron_masses": {"300 K": [3.4, 3.4, 3.4, 2.9], "600 K": [2.9, 2.9, 2.9, 2.5], "900 K": [2.5, 2.5, 2.4, 2.2]}, "highest_power_factor_over_relaxation_time_1e10_W_per_m_K2_s": {"300 K": 8.8, "600 K": 14, "900 K": 15}, "doping_at_that_power_factor_per_cm3": {"300 K": 3e+20, "600 K": 5e+20, "900 K": 7e+20}, "seebeck_coefficient_at_that_power_factor_microvolt_per_K": {"300 K": -172, "600 K": -182, "900 K": -190}, "gap_of_these_bands_eV": 2.38}, "structure": {"cell": {"a": 6.742, "b": 7.89, "c": 9.062, "beta": 91.44}, "sites": [["Na", "4f", 0.1949, 0.0155, 0.3011], ["P", "2e", 0.7155, 0.25, 0.3754], ["P", "2e", 0.8344, 0.25, 0.0688], ["S", "2e", 0.1277, 0.25, 0.0571], ["S", "2e", 0.4578, 0.25, 0.4754], ["S", "2e", 0.6695, 0.25, 0.8871], ["S", "2e", 0.9554, 0.25, 0.5095], ["S", "4f", 0.2639, 0.5529, 0.7836]], "relaxed_in": "r²SCAN", "starting_structure": "a calculated one from the Materials Project"}, "ground_state": {"method": "r²SCAN", "program": "dft", "energy_above_hull_meV_per_atom": 0, "magnetic_order": "none"}, "notes_on_the_results": {"notes": ["The bands have a gap of 2.38 eV, against a gap of 2.39 eV without spin–orbit coupling.", "Within 0.3 eV of their bottom, the conduction bands have minima at the zone-boundary point k = (0.5, 0, −0.5) (one valley) and at the zone-boundary point k = (0, 0.5, 0.5) (one valley, 0.13 eV higher). Here k is in the reciprocal axes of the conventional cell. Valleys with a barrier of under 15 meV between them count as one. Where two bands cross, the interpolation can make the crossing look like a valley.", "The sums count the calculated bands' states within 1.2 eV of the band edges, with BoltzTraP2's limit on the Fermi function's argument (fd._FD_XMAX) set to 60. For the second set, our script finds the mean squared velocity at each energy in bins of 0.005 meV, on up to eight randomly shifted k-meshes.", "BoltzTraP2 interpolated the bands from 673 k-points that symmetry leaves distinct, and misses further points near the edges by about 1 meV. The crystal's lattice planes lie up to 9.1 Å apart, so each k-point near a band edge was put on a line of 16 across the zone, at right angles to those planes. As a check, the sums were repeated with lines of half as many, and with a Fourier series that is smoother from one line to the next, each time with other random shifts. That changes the given tables of Seebeck coefficients and conductivities by 5% or less, with a coefficient's size taken as at least 86 μV/K and at most 500. Any that it changes by over 5%, or doesn't give, is null, as is an axis's coefficient wherever its conductivity is. So is any mass or power factor that rests on one, or itself changes by over 10%, or whose best doping isn't settled."]}, "run_times": {"this_property": ["r²SCAN+SOC single point with band energies, 2 runs (20 atoms, 24 k-points): 50 s (bands at 28 k-points) and 2.7 min (bands at 137 k-points) on 16 vCPUs (Intel Xeon).", "r²SCAN+SOC single point with band energies, 3 runs (20 atoms, 24 k-points): from 2.3 min (bands at 183 k-points) to 3.6 min (bands at 184 k-points) on 16 vCPUs (Intel Xeon), summing to 9.5 min.", "BoltzTraP2, band interpolation and Boltzmann transport, 3 runs (20 atoms, 16 bands): from 10 s (341 irreducible k-points) to 17 s (673 irreducible k-points) on 4 vCPUs (AMD EPYC), summing to 41 s.", "BoltzTraP2, band interpolation and search for valleys (20 atoms, 16 bands, 129 irreducible k-points): 1 s on 4 vCPUs (AMD EPYC).", "Together these used 3.5 vCPU-hours."]}}